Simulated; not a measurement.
{"formula": "In3CrO6", "space_group": "P2_1/c", "property": "band gap", "method": {"name": "HSE06, without phonons or spin–orbit coupling", "program": "dft", "known_error": "In our tests on 44 magnetic insulators of 3d metals, HSE06 missed the measured gap, mostly an edge of absorption, by 0.7 eV on average, and was usually too wide."}, "notes": ["Whether the gap is direct is judged in the zone of the magnetic cell, which is twice as large as the crystal's primitive cell and folds its bands.", "HSE06 with spin–orbit coupling isn't set up here for magnets.", "Spin–orbit coupling, which is left out, may change this gap.", "The remaining notes are on the crystal's structure and ground state.", "r²SCAN+U can choose the wrong magnetic order, or give one to a crystal that really has none."], "caution": "The crystal's structure or ground state is in some doubt; see the notes after the results.", "structure": {"cell": {"a": 5.278, "b": 5.473, "c": 9.562, "beta": 124}, "sites": [["In", "2a", 0, 0, 0], ["In", "4e", 0.2256, 0.0589, 0.7486], ["Cr", "2d", 0.5, 0, 0.5], ["O", "4e", 0.1276, 0.1843, 0.4278], ["O", "4e", 0.2413, 0.7021, 0.4197], ["O", "4e", 0.402, 0.0762, 0.264]], "relaxed_in": "r²SCAN+U (U = 1 eV on Cr)", "starting_structure": "a calculated one from the Alexandria database"}, "values": {"band_gap_eV": 2.46, "gap_type": "indirect", "least_direct_gap_eV": 2.5, "band_gap_with_spin_orbit_eV": null, "sizes_of_the_largest_moments_within_atomic_spheres_μB": {"Cr": 2.44}}, "ground_state": {"method": "r²SCAN+U", "program": "dft", "energy_above_hull_meV_per_atom": 79, "band_gap_eV": 1.37, "magnetic_order": "antiferromagnetic"}, "notes_on_the_results": {"notes": ["The remaining notes are on the crystal's structure and ground state.", "Another structure of this formula, one from Alexandria in space group R-3, lies 66 meV per atom below the crystal."]}, "run_times": {"this_property": ["HSE06 single point (40 atoms, 16 k-points, spin-polarised): 75 s on 16 vCPUs (AMD EPYC)."]}}